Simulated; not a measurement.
{"title": "Ligand's removal by adsorbed hydrogen, on bare Ta(110): first C₂H₆ dissociates at a bond to H; and in this step the two parts join again and leave", "sort": "ligand's removal by adsorbed hydrogen", "process": "Steps of this sort occur in the reducing step of a metal's deposition. These molecules and this surface are one of many combinations that were calculated for comparison, and need not be a working process.", "equation": "Et* + H* → C₂H₆", "notation": "A star marks what is bound to the surface.", "surface": "bare Ta(110), carrying the product of C₂H₆ → Et* + H*", "molecules": ["C₂H₆, ethane"], "series": [{"series": "on several surfaces: first C₂H₆ dissociates at a bond to H; and in this step the two parts join again and leave", "what_changes": "the surface", "here": "bare Ta(110)"}, {"series": "on bare Ta(110): first HL dissociates at a bond to H; and in this step the two parts join again and leave", "what_changes": "the ligand L", "here": "Et"}], "method": {"slab": "The slab was cut from the bulk crystal, with 4 atomic layers. The lowest 2 are held at the bulk's places. The cell has r²SCAN+rVV10's own lattice constants. For this record DFT relaxed all but the 32 held atoms of the slab's 72 (Ta₆₄C₂H₆), in a periodic cell of 11.41 by 11.41 Å at 109° (1.23 nm²) that is 25 Å high.", "dft": "Plane-wave PAW DFT in our DFT code, with a cutoff of 510 eV (around which the plane waves fade out), a 3×3 mesh of k-points shifted from Γ by 0.5 and 0.5 of a step, Gaussian smearing of 0.2 eV and a dipole correction. Each gas is one molecule in a box, at the same cutoff. Structures were converged on r²SCAN+rVV10's own forces, to 0.03 eV/Å unless a doubt says otherwise, by our optimiser, in which a learned potential only chooses the next point. Each energy is then a single point with a search for lower electronic states, magnetic ones included. The values in rev-vdW-DF2 and RPBE are such single points on r²SCAN+rVV10's structures, and not those methods' own minima or saddles. RPBE has no dispersion term, so can put a state that dispersion binds, as it does a large adsorbed molecule, far too high.", "search": "Paths were searched with the potential PET-MAD (PET-MAD-S 1.6, learned from r²SCAN without spin), with D3(BJ) added. From 1 choice of reacting atoms it relaxed 189 poses with the bonds half made, tried to climb from 1 of them to saddles, and drove the bonds from 20 other starts, and found 20 paths, repeats included. A second learned potential made 115 further searches for saddles. 4 of the lowest paths were then tried in DFT. The record gives one that runs downhill from the gas if there is one, and otherwise the lowest, preferring those without side reactions. Each saddle has a negative curvature in DFT, and was followed down on both sides. A lower path, or another reaction altogether, may exist.", "zero_point_terms": "They are harmonic, from the vibrations of 13 atoms at and around the reacting bonds, with all the others held. Each is for r²SCAN+rVV10's own states, and needn't suit a method whose value is between others.", "warnings": "The optimiser's points go through the program's interface for dynamics, which can warn of a trajectory's energy whenever the search jumps to an unrelated structure. A real change of electronic state at a given structure shows against its single point, and is then listed as a doubt."}, "known_errors": ["Too few measurements were found to check this sort of step. Against the barrier to H₂'s desorption from Cu(111), derived from experiments, r²SCAN+rVV10 was 0.10 eV too high (11% of its size). On the same structures the error was 0.01 eV (1%) in rev-vdW-DF2, 0.01 eV (1%) in RPBE.", "In 97 random steps of this kind, searched with one potential, a second search with twice the tries found a path more than 0.1 eV lower, or one with no barrier, in 16, where barriers averaged 0.9 eV. Three slower ones hadn't ended, and neither search can find a mechanism that wasn't among its routes.", "On our structures, mostly of non-metals, VASP's single points repeated 133 of r²SCAN+rVV10's barriers to 0.008 eV on average (1% of their mean size), and 159 reaction energies to 0.012 eV (1%). A finer k-mesh moved such values by under 0.01 eV on average (under 1%), and by 0.17 eV at most.", "Energies are electronic ones, extrapolated to no smearing, with no zero-point, thermal or entropy terms and no spin–orbit coupling. They hold for this slab and coverage, and the slab's size wasn't varied for this case."], "reacting_bonds": {"site_and_mechanism": "from neighbouring sites", "bonds_to_form": ["H67–C65"], "bonds_free_to_break_or_stay": ["H67–Ta50", "H67–Ta51", "H67–Ta62", "C65–Ta58", "C65–Ta62", "C65–Ta63", "C66–Ta63"]}, "outcome": "One saddle was found on the path.", "values": [{"quantity": "barrier", "definition": "The energy of the saddle less that of the surface before the step. The path itself starts 0.32 eV above the latter, and no barrier between those two was calculated.", "eV": {"r²SCAN+rVV10": 1.94, "rev-vdW-DF2": 1.79, "RPBE": 1.73}, "agreement": "The slab's 2 methods with dispersion span 0.15 eV, or 8% of r²SCAN+rVV10's value.", "zero_point_term_to_add_eV": {"r²SCAN+rVV10": -0.08}}, {"quantity": "reverse barrier", "definition": "The energy of the saddle less that of the path's end.", "eV": {"r²SCAN+rVV10": 0.38, "rev-vdW-DF2": 0.62, "RPBE": 1.0}, "agreement": "The slab's 2 methods with dispersion span 0.24 eV, or 63% of r²SCAN+rVV10's value.", "zero_point_term_to_add_eV": {"r²SCAN+rVV10": -0.23}}, {"quantity": "reaction energy", "definition": "The energy of the products apart less that of the surface before the step. It's negative where the step releases energy. The surface after was relaxed from this path's end, and may not be in its lowest form.", "eV": {"r²SCAN+rVV10": 1.8, "rev-vdW-DF2": 1.36, "RPBE": 0.53}, "agreement": "The slab's 2 methods with dispersion agree on the sign, and span 0.44 eV, or 24% of r²SCAN+rVV10's value. RPBE, without dispersion, has the same sign as r²SCAN+rVV10.", "zero_point_term_to_add_eV": {"r²SCAN+rVV10": 0.15}}, {"quantity": "reaction energy before anything leaves", "definition": "The energy of the path's end less that of the surface before the step.", "eV": {"r²SCAN+rVV10": 1.56, "rev-vdW-DF2": 1.17, "RPBE": 0.72}, "agreement": "The slab's 2 methods with dispersion agree on the sign, and span 0.39 eV, or 25% of r²SCAN+rVV10's value. RPBE, without dispersion, has the same sign as r²SCAN+rVV10.", "zero_point_term_to_add_eV": {"r²SCAN+rVV10": 0.15}}, {"quantity": "desorption energy of what leaves", "definition": "The energy of the products apart less that of the path's end. It includes the surface's relaxation afterwards, and no barrier to it was searched for.", "eV": {"r²SCAN+rVV10": 0.24, "rev-vdW-DF2": 0.19, "RPBE": -0.19}, "agreement": "The slab's 2 methods with dispersion agree on the sign, and span 0.05 eV, or 21% of r²SCAN+rVV10's value. RPBE, without dispersion, has the opposite sign to r²SCAN+rVV10.", "zero_point_term_to_add_eV": {"r²SCAN+rVV10": 0.0}}], "rate_constants": {"about": "log₁₀ of rates in s⁻¹ over one saddle at one site, by harmonic transition-state theory. Each takes its method's energies, and r²SCAN+rVV10's quantum vibrations of the atoms that the zero-point terms cover, with those under 50 cm⁻¹ raised to that. The spread is that of the methods with dispersion. It isn't the whole error, since tunnelling, other paths, anharmonic motion and the other atoms' entropy are left out. None is given where a barrier is too low for the theory, or from a molecule that the method binds by under 3kT. They haven't been checked against measurements, and aren't rates of growth or etching.", "tables": [{"of": "From the surface before the step over the saddle.", "rates": [{"celsius": 100, "log10_per_second": {"r²SCAN+rVV10": -11.8, "rev-vdW-DF2": -9.8, "RPBE": -9.0}, "spread_in_decades": 2.0}, {"celsius": 200, "log10_per_second": {"r²SCAN+rVV10": -6.4, "rev-vdW-DF2": -4.8, "RPBE": -4.1}, "spread_in_decades": 1.6}, {"celsius": 300, "log10_per_second": {"r²SCAN+rVV10": -2.8, "rev-vdW-DF2": -1.6, "RPBE": -1.0}, "spread_in_decades": 1.2}, {"celsius": 400, "log10_per_second": {"r²SCAN+rVV10": -0.4, "rev-vdW-DF2": 0.7, "RPBE": 1.2}, "spread_in_decades": 1.1}]}, {"of": "Backwards from the path's end over the saddle. The molecule can desorb instead, so this doesn't rank gases by how readily they react.", "rates": [{"celsius": 100, "log10_per_second": {"r²SCAN+rVV10": 8.9, "rev-vdW-DF2": 5.7, "RPBE": null}, "spread_in_decades": 3.2}, {"celsius": 200, "log10_per_second": {"r²SCAN+rVV10": 9.3, "rev-vdW-DF2": 6.7, "RPBE": null}, "spread_in_decades": 2.6}, {"celsius": 300, "log10_per_second": {"r²SCAN+rVV10": 9.6, "rev-vdW-DF2": 7.4, "RPBE": null}, "spread_in_decades": 2.2}, {"celsius": 400, "log10_per_second": {"r²SCAN+rVV10": 9.7, "rev-vdW-DF2": 7.9, "RPBE": null}, "spread_in_decades": 1.8}]}]}, "notes": ["A separate search over sites and conformers found no product of this equation alone that lies more than 0.05 eV below this path's."], "states": {"about": "All of these are r²SCAN+rVV10's, unless a key names another method. An atom's number is its place in the cell, and a bonded neighbour is any atom within about 1.3 times the sum of the covalent radii, which at a saddle can be a mere contact. Energies count from the surface before the step, with any arriving gas far away. An imaginary wavenumber is from DFT's curvature along a direction that the optimiser's model gave, so its size is a lower limit. Where a molecule has no bound empty level, its LUMO is a state of its box. A d band's centre is taken from 10 eV below the Fermi level to 5 eV above. The dipole is the whole cell's, and is positive where its positive end is on top.", "in_order": [{"state": "the surface before the step", "is": "a minimum", "energy_eV": 0.0, "lengths_Å": {"H67–C65": 2.97, "H67–Ta50": 2.0, "H67–Ta51": 2.06, "H67–Ta62": 2.03, "C65–Ta58": 2.45, "C65–Ta62": 2.4, "C65–Ta63": 2.4, "C66–Ta63": 2.58}, "bonded_neighbours_Å": {"Ta50": "H67 2.00, 10 Ta at 2.78 to 3.30", "Ta51": "H67 2.06, 10 Ta at 2.77 to 3.31", "Ta58": "H68 2.16, C65 2.45, 10 Ta at 2.77 to 3.31", "Ta62": "H67 2.03, H69 2.12, C65 2.40, 10 Ta at 2.80 to 3.32", "Ta63": "H70 2.07, C65 2.40, C66 2.58, 10 Ta at 2.84 to 3.36", "C65": "H68 1.13, H69 1.13, C66 1.53, Ta63 2.40, Ta62 2.40, Ta58 2.45", "C66": "H72 1.09, H71 1.09, H70 1.15, C65 1.53, Ta63 2.58", "H67": "Ta50 2.00, Ta62 2.03, Ta51 2.06"}, "bader_charges_e": {"Ta50": 0.1, "Ta51": 0.11, "Ta58": 0.12, "Ta62": 0.38, "Ta63": 0.28, "C65": -0.57, "C66": -0.04, "H67": -0.61}, "work_function_eV": 4.36, "d_band_centres_from_the_fermi_level_eV": {"Ta50": 0.51, "Ta51": 0.52, "Ta58": 0.55, "Ta62": 0.36, "Ta63": 0.55}, "dipole_e_Å": 0.46}, {"state": "the path's start", "is": "a minimum", "energy_eV": 0.32, "lengths_Å": {"H67–C65": 2.77, "H67–Ta50": 3.22, "H67–Ta51": 2.02, "H67–Ta62": 2.06, "C65–Ta58": 2.41, "C65–Ta62": 3.34, "C65–Ta63": 2.32, "C66–Ta63": 3.14}, "other_bonds_since_the_reactants": "Ta58–H69, Ta59–C65, Ta59–H68 and Ta63–H67 formed, and Ta62–H69 and Ta63–H70 parted"}, {"state": "the saddle", "is": "a saddle", "energy_eV": 1.94, "lengths_Å": {"H67–C65": 1.32, "H67–Ta50": 3.64, "H67–Ta51": 2.72, "H67–Ta62": 2.08, "C65–Ta58": 2.62, "C65–Ta62": 2.56, "C65–Ta63": 2.43, "C66–Ta63": 3.54}, "angles_deg": {"Ta50–H67–C65": 139, "Ta51–H67–C65": 161, "Ta62–H67–C65": 95, "Ta58–C65–H67": 118, "Ta62–C65–H67": 54, "Ta63–C65–H67": 57}, "imaginary_wavenumber_per_cm": 666, "bonded_neighbours_Å": {"Ta50": "10 Ta at 2.78 to 3.30", "Ta51": "10 Ta at 2.77 to 3.32", "Ta58": "H68 2.17, H69 2.26, C65 2.62, 10 Ta at 2.80 to 3.40", "Ta62": "H67 2.08, H69 2.21, C65 2.56, 10 Ta at 2.79 to 3.30", "Ta63": "H67 2.04, C65 2.43, 10 Ta at 2.79 to 3.40", "C65": "H69 1.16, H68 1.18, H67 1.32, C66 1.52, Ta63 2.43, Ta62 2.56, Ta58 2.62", "C66": "H70 1.09, H72 1.09, H71 1.09, C65 1.52", "H67": "C65 1.32, Ta63 2.04, Ta62 2.08"}, "bader_charges_e": {"Ta50": -0.14, "Ta51": -0.05, "Ta58": 0.0, "Ta62": 0.08, "Ta63": 0.1, "C65": -0.45, "C66": 0.06, "H67": -0.15}, "work_function_eV": 4.46, "dipole_e_Å": 0.4, "other_bonds_since_the_reactants": "Ta58–H69 formed, and Ta63–H70 parted"}, {"state": "the path's end", "is": "a minimum", "energy_eV": 1.56, "lengths_Å": {"H67–C65": 1.1, "H67–Ta50": 3.85, "H67–Ta51": 4.09, "H67–Ta62": 2.73, "C65–Ta58": 5.05, "C65–Ta62": 3.66, "C65–Ta63": 4.92, "C66–Ta63": 5.37}, "bonded_neighbours_Å": {"Ta50": "10 Ta at 2.78 to 3.31", "Ta51": "10 Ta at 2.77 to 3.30", "Ta58": "10 Ta at 2.78 to 3.30", "Ta62": "10 Ta at 2.78 to 3.30", "Ta63": "10 Ta at 2.78 to 3.30", "C65": "H68 1.09, H69 1.09, H67 1.10, C66 1.52", "C66": "H70 1.09, H72 1.09, H71 1.10, C65 1.52", "H67": "C65 1.10"}, "bader_charges_e": {"Ta50": -0.09, "Ta51": -0.13, "Ta58": -0.14, "Ta62": -0.08, "Ta63": -0.14, "C65": 0.04, "C66": 0.04, "H67": -0.07}, "work_function_eV": 4.69, "dipole_e_Å": 0.24, "other_bonds_since_the_reactants": "Ta58–H68, Ta62–H69 and Ta63–H70 parted"}, {"state": "the surface after the step", "is": "a minimum", "bonded_neighbours_Å": {"Ta50": "10 Ta at 2.78 to 3.30", "Ta51": "10 Ta at 2.77 to 3.30", "Ta58": "10 Ta at 2.78 to 3.30", "Ta62": "10 Ta at 2.78 to 3.29", "Ta63": "10 Ta at 2.78 to 3.29"}, "bader_charges_e": {"Ta50": -0.13, "Ta51": -0.13, "Ta58": -0.13, "Ta62": -0.13, "Ta63": -0.13}, "work_function_eV": 4.98, "dipole_e_Å": 0.04}, {"state": "the leaving gas", "is": "a molecule of C₂H₆", "lengths_Å": {"H67–C65": 1.09}, "bonded_neighbours_Å": {"C65": "H69 1.09, H67 1.09, H68 1.09, C66 1.52", "C66": "H70 1.09, H71 1.09, H72 1.09, C65 1.52", "H67": "C65 1.09"}, "bader_charges_e": {"C65": 0.06, "C66": 0.06, "H67": -0.02}, "homo_lumo_gap_eV": {"r²SCAN+rVV10": 8.37}}]}, "structures": {"about": "Positions in Å of the reacting groups and the atoms that hold them, with the vacuum along +z. The slab is periodic in its plane, so two bonded atoms may be printed a cell apart. The minima and saddles are r²SCAN+rVV10's.", "the path's start": "Ta50 2.90 8.02 12.89; Ta51 1.89 10.72 12.91; Ta58 -2.88 8.04 12.94; Ta59 -3.84 10.81 12.91; Ta62 0.08 8.04 12.90; Ta63 -0.99 10.81 12.94; C65 -2.28 9.74 14.54; C66 -1.96 10.39 15.90; H67 0.42 9.78 13.94; H68 -3.43 9.51 14.58; H69 -1.88 8.67 14.65; H70 -2.69 11.16 16.12; H71 -0.97 10.88 15.87; H72 -1.95 9.66 16.71", "the saddle": "Ta50 2.91 8.04 12.89; Ta51 1.91 10.73 12.89; Ta58 -2.88 8.02 12.94; Ta59 -3.88 10.80 12.85; Ta62 0.10 8.01 12.90; Ta63 -0.93 10.80 12.92; C65 -1.31 9.18 14.69; C66 -1.24 9.47 16.19; H67 -0.10 9.54 14.30; H68 -2.33 9.62 14.30; H69 -1.33 8.03 14.58; H70 -1.21 10.54 16.36; H71 -0.34 9.01 16.61; H72 -2.11 9.05 16.70", "the path's end": "Ta50 2.87 8.07 12.89; Ta51 1.90 10.76 12.88; Ta58 -2.86 8.07 12.89; Ta59 -3.80 10.76 12.89; Ta62 -0.01 8.07 12.90; Ta63 -0.95 10.76 12.88; C65 0.68 7.84 16.48; C66 2.14 8.28 16.51; H67 0.16 8.27 15.62; H68 0.14 8.19 17.37; H69 0.58 6.76 16.43; H70 2.24 9.36 16.49; H71 2.69 7.88 15.64; H72 2.65 7.90 17.39"}, "run_times": ["search for the lowest product with the learned potential PET-MAD and D3(BJ), 2 runs (72 atoms): 101 to 366 s each on 16 vCPUs (AMD EPYC).", "first guesses at the step's saddles with the learned potential PET-MAD and D3(BJ), 2 runs (72 atoms): 133 to 256 s each on 16 vCPUs (AMD EPYC, Intel Xeon).", "relaxations with a learned potential, and not DFT, 2 runs (64 to 72 atoms): 2 to 45 s each on one shared H100.", "checks of the proposed structures with the learned potential PET-MAD and D3(BJ), 3 runs (72 atoms): 34 to 83 s each on 8 vCPUs (AMD EPYC, Intel Xeon).", "r²SCAN+rVV10 relaxation in our DFT code, with the learned potential PET-MAD choosing the steps, 9 runs (64 to 72 atoms): 231 to 485 s each on 16 vCPUs (AMD EPYC, Intel Xeon, Intel Xeon Platinum 8375C).", "r²SCAN+rVV10 single point in our DFT code, with a search for lower electronic states, 12 runs (64 to 72 atoms): 1,048 to 4,249 s each on 16 vCPUs (AMD EPYC, AMD EPYC 9755, Intel Xeon, Intel Xeon 6975P-C).", "r²SCAN+rVV10 relaxation of a molecule in our DFT code, with the learned potential PET-MAD choosing the steps, 2 runs (8 atoms): 16 to 74 s each on 8 vCPUs (AMD EPYC, Intel Xeon).", "r²SCAN+rVV10 single point of a molecule in our DFT code, with a search for lower electronic states, 2 runs (8 atoms): 13 to 25 s each on 8 vCPUs (AMD EPYC, Intel Xeon).", "search for the step's paths with the learned potential PET-MAD and D3(BJ) (72 atoms): 648 s on 16 vCPUs (Intel Xeon).", "searches for saddles and their ends with a learned potential, and not DFT, 3 runs (72 atoms): 3 to 48 s each on one shared H100.", "turning groups about their bonds, with no energies: 3 s on 4 vCPUs (AMD EPYC).", "r²SCAN+rVV10 search for saddles and their ends in our DFT code, with the learned potential PET-MAD choosing the steps (72 atoms): 10,563 s on 16 vCPUs (Intel Xeon).", "rev-vdW-DF2 single point of a molecule in our DFT code, with a search for lower electronic states (8 atoms): 18 s on 8 vCPUs (AMD EPYC).", "RPBE single point of a molecule in our DFT code, with a search for lower electronic states (8 atoms): 12 s on 8 vCPUs (AMD EPYC).", "rev-vdW-DF2 single point in our DFT code, with a search for lower electronic states (72 atoms): 1,127 s on 16 vCPUs (Intel Xeon).", "RPBE single point in our DFT code, with a search for lower electronic states (72 atoms): 1,337 s on 16 vCPUs (Intel Xeon).", "a run of our DFT code that needed more memory (64 atoms): 1,477 s on 16 vCPUs (AMD EPYC 9755).", "rev-vdW-DF2 single points on 3 structures in our DFT code, with a search for lower electronic states (72 atoms): 1,217 s on 32 vCPUs (Intel Xeon).", "RPBE single points on 3 structures in our DFT code, with a search for lower electronic states (72 atoms): 5,754 s on 16 vCPUs (Intel Xeon).", "r²SCAN+rVV10 force constants by finite differences in our DFT code, 4 runs (64 to 72 atoms): 3,816 to 14,779 s each on 16 vCPUs (Intel Xeon).", "r²SCAN+rVV10 force constants by finite differences in our DFT code (8 atoms): 267 s on 8 vCPUs (Intel Xeon)."]}